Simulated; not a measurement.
{"material": "amorphous In₀.₉Ge₀.₁O₀.₉₄N₀.₄ on 4H-SiC", "family": "amorphous insulators on GaN and silicon carbide", "design": {"channel": "4H-SiC", "host": "In", "guest": "Ge", "share": 0.1, "nitrogen": 0.3}, "method": "Our DFT code. PAW at 500 eV. The learned potential PET-MAD quenches ten periodic stacks of the insulator and the channel, and six cells of the glass alone, and r²SCAN then relaxes them, the stacks for up to about eight steps. The stacks line up the two sides' potentials. The glass's edges are medians over its cells, from PBE0 with 1/ε∞ of exact exchange, in a snapshot of PET-MAD's zero-point and 300 K vibrations, and the channel's from HSE06 with spin–orbit coupling. By our own rule, each edge of the glass lies beyond a tail of a few levels. VASP's r²SCAN gives ε∞, the channel's lattice and its spin–orbit shift.", "check_against_measurements": {"summary": "Barriers for holes were compared with 18 photoemission values from three groups, mostly of simple oxides on GaN. A change of insulator within one group's values was 0.63 eV off, against 1.03 eV for predicting no change, but among the metal oxides alone it was hardly better than predicting no change. Barriers for electrons failed the same check (1.6 eV off, no better than no change), and oxynitrides, the interface's own dipole and the other properties are unchecked.", "properties": {"barrier for holes": {"bar": "missed, with an error in a change of 0.63 eV, where 0.5 was allowed and predicting no change gives 1.03", "least_change_taken_as_resolved": "0.65 eV"}}, "failed": {"barrier for electrons": "an error in a change of 1.63 eV, against a bar of 0.50 and 1.60 for predicting no change"}}, "known_limit": "Against 12 measured cases on GaN and SiC, ten of this method's conduction edges were within about 0.8 eV, as often high as low. MgO's was about 3 eV too low, and that of an oxide of Al and Ti 1.5 eV too high. So a change in the barrier for electrons between insulators was no better than predicting none.", "no_result": "Only 0 of the 6 cells of the glass could be calculated.", "run_times": ["r²SCAN and HSE06 on the channel's crystal in our DFT code (8 atoms): 8 s on 16 vCPUs (Intel Xeon).", "melt, quench and vibrations of the glass with PET-MAD, 6 runs (122 atoms): 2,957 to 3,091 s each on 4 vCPUs (AMD EPYC).", "r²SCAN relaxation of the glass in our DFT code, 4 runs (122 atoms): 511 to 1,098 s each on 16 vCPUs (Intel Xeon).", "r²SCAN relaxation of the glass in our DFT code, with no result, 2 runs: 466 to 654 s each on 16 vCPUs (Intel Xeon).", "melt and quench of the insulator on the channel with PET-MAD, 10 runs (296 atoms): 1,452 to 5,165 s each on 16 vCPUs (AMD EPYC).", "r²SCAN relaxation of the stack in our DFT code, 10 runs (392 atoms): 361 to 863 s each on 16 vCPUs (AMD EPYC, Intel Xeon)."]}